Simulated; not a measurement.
{"material": "amorphous Nb₀.₈Hf₀.₂O₁.₇₅N₀.₄₄ on GaN", "family": "amorphous insulators on GaN and silicon carbide", "design": {"channel": "GaN", "host": "Nb", "guest": "Hf", "share": 0.2, "nitrogen": 0.2}, "what": "one periodic stack of amorphous Nb₀.₈Hf₀.₂O₁.₇₅N₀.₄₄ and GaN(0001), with two interfaces", "formula": "Ga120Hf7Nb27H18N137O65", "method": "Quenched from the melt with the learned potential PET-MAD, and partly relaxed in r²SCAN with the channel's inner planes held. The barriers use this stack's line-up, HSE06 edges for the channel, and dielectric-dependent PBE0 edges for the vibrating glass. The channel is two mirrored halves, whose backs are capped with hydrogen and face each other across a gap.", "check_against_measurements": {"summary": "Barriers for holes were compared with 18 photoemission values from three groups, mostly of simple oxides on GaN. A change of insulator within one group's values was 0.63 eV off, against 1.03 eV for predicting no change, but among the metal oxides alone it was hardly better than predicting no change. Barriers for electrons failed the same check (1.6 eV off, no better than no change), and oxynitrides, the interface's own dipole and the other properties are unchecked.", "properties": {"barrier for holes": {"bar": "missed, with an error in a change of 0.63 eV, where 0.5 was allowed and predicting no change gives 1.03", "least_change_taken_as_resolved": "0.65 eV"}}, "failed": {"barrier for electrons": "an error in a change of 1.63 eV, against a bar of 0.50 and 1.60 for predicting no change"}}, "known_limit": "Against 12 measured cases on GaN and SiC, ten of this method's conduction edges were within about 0.8 eV, as often high as low. MgO's was about 3 eV too low, and that of an oxide of Al and Ti 1.5 eV too high. So a change in the barrier for electrons between insulators was no better than predicting none.", "caveats": ["By our own rule, a cell is partly crystallised if its cations' strongest Bragg peak is over half a perfect crystal's. Glassy ones have 0.15 to 0.4 of it, and some lie between.", "The hybrid's gaps of these glasses can miss those of real films by about 2 eV either way. Silica's is 9.9 eV against a measured 8.9 (Afanas'ev and Stesmans, 2000), and MgO's barriers on GaN are 2.3 eV for holes and 0.1 for electrons, against a measured 1.2 and 2.8 (Supardan and colleagues, 2019)."], "quench_ps": 13.8, "partly_crystallised": false, "strongest_bragg_peak_of_the_cations": 0.34, "barriers_ev": {"electrons": 1.002, "holes": -0.369}, "r2scan_gap_at_one_k_point_ev": 1.457, "largest_force_left_ev_angstrom": 0.08, "structure_from_learned_potential": {"lattice_angstrom": [[9.567, 5.524, 0.0], [-9.567, 5.524, 0.0], [0.0, 0.0, 47.889]], "sites_fractional": [["Ga", 0.9935, 0.4972, 0.5861], ["Ga", 0.1654, 0.8343, 0.5855], ["Ga", 0.0079, 0.0002, 0.5882], ["Ga", 0.1656, 0.3333, 0.5869], ["Ga", 0.329, 0.6656, 0.5856], ["Ga", 0.3346, 0.173, 0.5862], ["Ga", 0.499, 0.5053, 0.584], ["Ga", 0.666, 0.8321, 0.5875], ["Ga", 0.4976, 0.0012, 0.5789], ["Ga", 0.6651, 0.3391, 0.5885], ["Ga", 0.8395, 0.6686, 0.5874], ["Ga", 0.8324, 0.1657, 0.5848], ["N", 0.1621, 0.6641, 0.5728], ["N", 0.3334, 0.0057, 0.5719], ["N", 0.1667, 0.1694, 0.5729], ["N", 0.3302, 0.5003, 0.5721], ["N", 0.4977, 0.833, 0.5727], ["N", 0.5024, 0.3381, 0.5725], ["N", 0.6708, 0.6692, 0.5731], ["N", 0.8356, 0.9987, 0.5747], ["N", 0.6652, 0.1705, 0.5727], ["N", 0.8298, 0.4971, 0.5725], ["N", 0.0015, 0.8366, 0.5717], ["N", 0.9988, 0.332, 0.5725], ["Ga", 0.1655, 0.6661, 0.5319], ["Ga", 0.3314, 0.0008, 0.5309], ["Ga", 0.166, 0.1668, 0.5321], ["Ga", 0.3323, 0.4992, 0.5314], ["Ga", 0.4999, 0.8315, 0.5311], ["Ga", 0.5009, 0.3337, 0.5318], ["Ga", 0.6684, 0.6671, 0.5321], ["Ga", 0.8345, 0.9993, 0.5326], ["Ga", 0.6681, 0.1695, 0.5311], ["Ga", 0.8328, 0.4999, 0.532], ["Ga", 0.9997, 0.8339, 0.5317], ["Ga", 0.0008, 0.3338, 0.5318], ["N", 0.0, 0.5, 0.5183], ["N", 0.1667, 0.8333, 0.5183], ["N", 0.0, 0.0, 0.5183], ["N", 0.1667, 0.3333, 0.5183], ["N", 0.3333, 0.6667, 0.5183], ["N", 0.3333, 0.1667, 0.5183], ["N", 0.5, 0.5, 0.5183], ["N", 0.6667, 0.8333, 0.5183], ["N", 0.5, 0.0, 0.5183], ["N", 0.6667, 0.3333, 0.5183], ["N", 0.8333, 0.6667, 0.5183], ["N", 0.8333, 0.1667, 0.5183], ["Ga", 0.0, 0.5, 0.4774], ["Ga", 0.1667, 0.8333, 0.4774], ["Ga", 0.0, 0.0, 0.4774], ["Ga", 0.1667, 0.3333, 0.4774], ["Ga", 0.3333, 0.6667, 0.4774], ["Ga", 0.3333, 0.1667, 0.4774], ["Ga", 0.5, 0.5, 0.4774], ["Ga", 0.6667, 0.8333, 0.4774], ["Ga", 0.5, 0.0, 0.4774], ["Ga", 0.6667, 0.3333, 0.4774], ["Ga", 0.8333, 0.6667, 0.4774], ["Ga", 0.8333, 0.1667, 0.4774], ["N", 0.1667, 0.6667, 0.464], ["N", 0.3333, 1.0, 0.464], ["N", 0.1667, 0.1667, 0.464], ["N", 0.3333, 0.5, 0.464], ["N", 0.5, 0.8333, 0.464], ["N", 0.5, 0.3333, 0.464], ["N", 0.6667, 0.6667, 0.464], ["N", 0.8333, 1.0, 0.464], ["N", 0.6667, 0.1667, 0.464], ["N", 0.8333, 0.5, 0.464], ["N", 0.0, 0.8333, 0.464], ["N", 1.0, 0.3333, 0.464], ["Ga", 0.1667, 0.6667, 0.4232], ["Ga", 0.3333, 1.0, 0.4232], ["Ga", 0.1667, 0.1667, 0.4232], ["Ga", 0.3333, 0.5, 0.4232], ["Ga", 0.5, 0.8333, 0.4232], ["Ga", 0.5, 0.3333, 0.4232], ["Ga", 0.6667, 0.6667, 0.4232], ["Ga", 0.8333, 1.0, 0.4232], ["Ga", 0.6667, 0.1667, 0.4232], ["Ga", 0.8333, 0.5, 0.4232], ["Ga", 0.0, 0.8333, 0.4232], ["Ga", 1.0, 0.3333, 0.4232], ["N", 0.0, 0.5, 0.4098], ["N", 0.1667, 0.8333, 0.4098], ["N", 0.0, 0.0, 0.4098], ["N", 0.1667, 0.3333, 0.4098], ["N", 0.3333, 0.6667, 0.4098], ["N", 0.3333, 0.1667, 0.4098], ["N", 0.5, 0.5, 0.4098], ["N", 0.6667, 0.8333, 0.4098], ["N", 0.5, 0.0, 0.4098], ["N", 0.6667, 0.3333, 0.4098], ["N", 0.8333, 0.6667, 0.4098], ["N", 0.8333, 0.1667, 0.4098], ["Ga", 0.0, 0.5, 0.369], ["Ga", 0.1667, 0.8333, 0.369], ["Ga", 0.0, 0.0, 0.369], ["Ga", 0.1667, 0.3333, 0.369], ["Ga", 0.3333, 0.6667, 0.369], ["Ga", 0.3333, 0.1667, 0.369], ["Ga", 0.5, 0.5, 0.369], ["Ga", 0.6667, 0.8333, 0.369], ["Ga", 0.5, 0.0, 0.369], ["Ga", 0.6667, 0.3333, 0.369], ["Ga", 0.8333, 0.6667, 0.369], ["Ga", 0.8333, 0.1667, 0.369], ["N", 0.1667, 0.6667, 0.3556], ["N", 0.3333, 1.0, 0.3556], ["N", 0.1667, 0.1667, 0.3556], ["N", 0.3333, 0.5, 0.3556], ["N", 0.5, 0.8333, 0.3556], ["N", 0.5, 0.3333, 0.3556], ["N", 0.6667, 0.6667, 0.3556], ["N", 0.8333, 1.0, 0.3556], ["N", 0.6667, 0.1667, 0.3556], ["N", 0.8333, 0.5, 0.3556], ["N", 0.0, 0.8333, 0.3556], ["N", 1.0, 0.3333, 0.3556], ["H", 0.3333, 1.0, 0.3343], ["H", 0.1667, 0.1667, 0.3343], ["H", 0.3333, 0.5, 0.3343], ["H", 0.5, 0.8333, 0.3343], ["H", 0.6667, 0.6667, 0.3343], ["H", 0.6667, 0.1667, 0.3343], ["H", 0.8333, 0.5, 0.3343], ["H", 0.0, 0.8333, 0.3343], ["H", 1.0, 0.3333, 0.3343], ["Ga", 0.9989, 0.5023, 0.9988], ["Ga", 0.168, 0.8383, 0.0021], ["Ga", 0.0028, 0.0059, 0.0017], ["Ga", 0.1708, 0.3389, 0.0005], ["Ga", 0.3359, 0.6711, 0.0076], ["Ga", 0.3348, 0.1746, 0.9998], ["Ga", 0.5057, 0.5068, 0.0005], ["Ga", 0.6707, 0.84, 0.9988], ["Ga", 0.4985, 0.0031, 0.9994], ["Ga", 0.6691, 0.3406, 0.9986], ["Ga", 0.8357, 0.6715, 0.0003], ["Ga", 0.8319, 0.1684, 0.9981], ["N", 0.1663, 0.6677, 0.0135], ["N", 0.3345, 0.0066, 0.0131], ["N", 0.1701, 0.1742, 0.0143], ["N", 0.3387, 0.5053, 0.0144], ["N", 0.5025, 0.8382, 0.0139], ["N", 0.5027, 0.3386, 0.013], ["N", 0.6697, 0.6739, 0.013], ["N", 0.8353, 0.0061, 0.0132], ["N", 0.6666, 0.1711, 0.0123], ["N", 0.8354, 0.5046, 0.0136], ["N", 0.0004, 0.8372, 0.0143], ["N", 0.0008, 0.3354, 0.0118], ["Ga", 0.1645, 0.666, 0.0551], ["Ga", 0.3342, 0.0016, 0.0541], ["Ga", 0.1675, 0.1675, 0.0546], ["Ga", 0.3342, 0.4989, 0.0554], ["Ga", 0.5026, 0.836, 0.055], ["Ga", 0.5009, 0.3336, 0.054], ["Ga", 0.6674, 0.668, 0.054], ["Ga", 0.8336, 0.0014, 0.054], ["Ga", 0.6673, 0.1679, 0.0535], ["Ga", 0.8331, 0.5002, 0.0541], ["Ga", 0.9992, 0.8335, 0.0547], ["Ga", 0.9995, 0.333, 0.0535], ["N", 0.0, 0.5, 0.0676], ["N", 0.1667, 0.8333, 0.0676], ["N", 0.0, 0.0, 0.0676], ["N", 0.1667, 0.3333, 0.0676], ["N", 0.3333, 0.6667, 0.0676], ["N", 0.3333, 0.1667, 0.0676], ["N", 0.5, 0.5, 0.0676], ["N", 0.6667, 0.8333, 0.0676], ["N", 0.5, 0.0, 0.0676], ["N", 0.6667, 0.3333, 0.0676], ["N", 0.8333, 0.6667, 0.0676], ["N", 0.8333, 0.1667, 0.0676], ["Ga", 0.0, 0.5, 0.1085], ["Ga", 0.1667, 0.8333, 0.1085], ["Ga", 0.0, 0.0, 0.1085], ["Ga", 0.1667, 0.3333, 0.1085], ["Ga", 0.3333, 0.6667, 0.1085], ["Ga", 0.3333, 0.1667, 0.1085], ["Ga", 0.5, 0.5, 0.1085], ["Ga", 0.6667, 0.8333, 0.1085], ["Ga", 0.5, 0.0, 0.1085], ["Ga", 0.6667, 0.3333, 0.1085], ["Ga", 0.8333, 0.6667, 0.1085], ["Ga", 0.8333, 0.1667, 0.1085], ["N", 0.1667, 0.6667, 0.1218], ["N", 0.3333, 1.0, 0.1218], ["N", 0.1667, 0.1667, 0.1218], ["N", 0.3333, 0.5, 0.1218], ["N", 0.5, 0.8333, 0.1218], ["N", 0.5, 0.3333, 0.1218], ["N", 0.6667, 0.6667, 0.1218], ["N", 0.8333, 1.0, 0.1218], ["N", 0.6667, 0.1667, 0.1218], ["N", 0.8333, 0.5, 0.1218], ["N", 0.0, 0.8333, 0.1218], ["N", 1.0, 0.3333, 0.1218], ["Ga", 0.1667, 0.6667, 0.1627], ["Ga", 0.3333, 1.0, 0.1627], ["Ga", 0.1667, 0.1667, 0.1627], ["Ga", 0.3333, 0.5, 0.1627], ["Ga", 0.5, 0.8333, 0.1627], ["Ga", 0.5, 0.3333, 0.1627], ["Ga", 0.6667, 0.6667, 0.1627], ["Ga", 0.8333, 1.0, 0.1627], ["Ga", 0.6667, 0.1667, 0.1627], ["Ga", 0.8333, 0.5, 0.1627], ["Ga", 0.0, 0.8333, 0.1627], ["Ga", 1.0, 0.3333, 0.1627], ["N", 0.0, 0.5, 0.1761], ["N", 0.1667, 0.8333, 0.1761], ["N", 0.0, 0.0, 0.1761], ["N", 0.1667, 0.3333, 0.1761], ["N", 0.3333, 0.6667, 0.1761], ["N", 0.3333, 0.1667, 0.1761], ["N", 0.5, 0.5, 0.1761], ["N", 0.6667, 0.8333, 0.1761], ["N", 0.5, 0.0, 0.1761], ["N", 0.6667, 0.3333, 0.1761], ["N", 0.8333, 0.6667, 0.1761], ["N", 0.8333, 0.1667, 0.1761], ["Ga", 0.0, 0.5, 0.2169], ["Ga", 0.1667, 0.8333, 0.2169], ["Ga", 0.0, 0.0, 0.2169], ["Ga", 0.1667, 0.3333, 0.2169], ["Ga", 0.3333, 0.6667, 0.2169], ["Ga", 0.3333, 0.1667, 0.2169], ["Ga", 0.5, 0.5, 0.2169], ["Ga", 0.6667, 0.8333, 0.2169], ["Ga", 0.5, 0.0, 0.2169], ["Ga", 0.6667, 0.3333, 0.2169], ["Ga", 0.8333, 0.6667, 0.2169], ["Ga", 0.8333, 0.1667, 0.2169], ["N", 0.1667, 0.6667, 0.2303], ["N", 0.3333, 1.0, 0.2303], ["N", 0.1667, 0.1667, 0.2303], ["N", 0.3333, 0.5, 0.2303], ["N", 0.5, 0.8333, 0.2303], ["N", 0.5, 0.3333, 0.2303], ["N", 0.6667, 0.6667, 0.2303], ["N", 0.8333, 1.0, 0.2303], ["N", 0.6667, 0.1667, 0.2303], ["N", 0.8333, 0.5, 0.2303], ["N", 0.0, 0.8333, 0.2303], ["N", 1.0, 0.3333, 0.2303], ["H", 0.3333, 1.0, 0.2516], ["H", 0.1667, 0.1667, 0.2516], ["H", 0.3333, 0.5, 0.2516], ["H", 0.5, 0.8333, 0.2516], ["H", 0.6667, 0.6667, 0.2516], ["H", 0.6667, 0.1667, 0.2516], ["H", 0.8333, 0.5, 0.2516], ["H", 0.0, 0.8333, 0.2516], ["H", 1.0, 0.3333, 0.2516], ["N", 0.1222, 0.657, 0.6645], ["O", 0.4071, 0.8814, 0.7677], ["Nb", 0.9792, 0.2459, 0.7066], ["O", 0.9727, 0.1735, 0.7803], ["Nb", 0.342, 0.3819, 0.9359], ["O", 0.3127, 0.636, 0.6241], ["N", 0.4468, 0.9344, 0.8284], ["Hf", 0.0191, 0.5806, 0.8041], ["O", 0.8685, 0.4553, 0.7734], ["O", 0.2458, 0.6483, 0.8014], ["Nb", 0.5071, 0.6813, 0.8876], ["O", 0.6847, 0.1255, 0.7833], ["O", 0.865, 0.8496, 0.8469], ["O", 0.9771, 0.4517, 0.6246], ["Nb", 0.3857, 0.0686, 0.8306], ["O", 0.9296, 0.0772, 0.7315], ["O", 0.1587, 0.3435, 0.6262], ["N", 0.5961, 0.5555, 0.6722], ["O", 0.1564, 0.7981, 0.8193], ["Hf", 0.9495, 0.513, 0.7352], ["Nb", 0.7983, 0.2972, 0.6458], ["N", 0.5105, 0.3695, 0.9155], ["N", 0.4956, 0.1909, 0.8601], ["N", 0.693, 0.6685, 0.9043], ["Nb", 0.5136, 0.3901, 0.6464], ["O", 0.6617, 0.17, 0.672], ["Nb", 0.9627, 0.5388, 0.8795], ["O", 0.0367, 0.0281, 0.9643], ["O", 0.0298, 0.9615, 0.7922], ["Nb", 0.0466, 0.7836, 0.6469], ["O", 0.1907, 0.2212, 0.9177], ["O", 0.6861, 0.3704, 0.9603], ["O", 0.2895, 0.5299, 0.7611], ["N", 0.2974, 0.5498, 0.6769], ["Nb", 0.8711, 0.2678, 0.7789], ["O", 0.9854, 0.5022, 0.9605], ["Nb", 0.4614, 0.3274, 0.7647], ["O", 0.7809, 0.5045, 0.8654], ["O", 0.4845, 0.5122, 0.6234], ["Nb", 0.7676, 0.6711, 0.867], ["N", 0.6656, 0.3508, 0.6302], ["O", 0.8204, 0.0759, 0.6882], ["N", 0.1884, 0.0046, 0.8485], ["Nb", 0.0652, 0.0852, 0.761], ["O", 0.2773, 0.8283, 0.8727], ["Hf", 0.6332, 0.9911, 0.9385], ["O", 0.5201, 0.4367, 0.7929], ["O", 0.5833, 0.0216, 0.724], ["Nb", 0.6186, 0.9935, 0.6893], ["O", 0.9411, 0.8172, 0.6764], ["Nb", 0.167, 0.0599, 0.9364], ["O", 0.1633, 0.315, 0.7169], ["Nb", 0.4968, 0.1953, 0.8989], ["O", 0.3783, 0.0997, 0.7344], ["O", 0.144, 0.5627, 0.7206], ["O", 0.3682, 0.292, 0.6719], ["Nb", 0.6682, 0.5722, 0.71], ["O", 0.674, 0.8719, 0.9618], ["O", 0.9557, 0.3716, 0.8105], ["Hf", 0.831, 0.3465, 0.9372], ["O", 0.4038, 0.7117, 0.7242], ["O", 0.5186, 0.5115, 0.9611], ["Nb", 0.5128, 0.0866, 0.7646], ["O", 0.8329, 0.53, 0.9195], ["O", 0.5957, 0.647, 0.855], ["O", 0.6595, 0.8318, 0.6835], ["N", 0.4988, 0.466, 0.7315], ["O", 0.1506, 0.8213, 0.9641], ["Nb", 0.2803, 0.6949, 0.757], ["O", 0.3769, 0.6671, 0.8614], ["Nb", 0.1605, 0.4959, 0.6455], ["O", 0.4882, 0.9795, 0.9618], ["O", 0.7946, 0.1651, 0.623], ["O", 0.2274, 0.3867, 0.9635], ["O", 0.0714, 0.5668, 0.8485], ["O", 0.6274, 0.8093, 0.6244], ["O", 0.2483, 0.225, 0.7644], ["O", 0.3251, 0.1949, 0.9612], ["Nb", 0.2246, 0.9794, 0.7138], ["O", 0.9237, 0.3758, 0.8988], ["Hf", 0.3337, 0.4999, 0.7223], ["O", 0.8016, 0.5136, 0.7115], ["Hf", 0.5192, 0.6932, 0.6548], ["N", 0.4203, 0.1374, 0.7924], ["O", 0.0621, 0.0086, 0.6256], ["Nb", 0.1722, 0.905, 0.8824], ["N", 0.0647, 0.9585, 0.7312], ["O", 0.7625, 0.7504, 0.724], ["O", 0.2052, 0.8616, 0.6222], ["O", 0.0906, 0.6581, 0.9095], ["Hf", 0.8818, 0.9246, 0.6995], ["Nb", 0.3056, 0.7554, 0.8355], ["O", 0.6036, 0.2839, 0.7539], ["O", 0.6461, 0.1726, 0.9161], ["Nb", 0.1936, 0.1247, 0.6547], ["Nb", 0.6653, 0.5297, 0.9329], ["O", 0.3811, 0.5361, 0.9126], ["O", 0.567, 0.852, 0.9046], ["N", 0.9031, 0.6813, 0.6238], ["N", 0.2254, 0.9954, 0.6731], ["O", 0.8367, 0.6722, 0.9613], ["O", 0.0921, 0.6652, 0.7638], ["N", 0.0426, 0.8779, 0.9183], ["O", 0.4455, 0.8436, 0.671], ["N", 0.3149, 0.0508, 0.9099], ["Nb", 0.2657, 0.7093, 0.6903], ["Nb", 0.0138, 0.8575, 0.8247], ["O", 0.2394, 0.8193, 0.7204], ["O", 0.9875, 0.7435, 0.8702], ["O", 0.9679, 0.3501, 0.6732], ["O", 0.3537, 0.2171, 0.6236], ["O", 0.8071, 0.1728, 0.9587], ["Nb", 0.0094, 0.7139, 0.9385], ["O", 0.8994, 0.6668, 0.8145], ["O", 0.0588, 0.1206, 0.6793], ["N", 0.9109, 0.3113, 0.7363]]}, "structure_after_r2scan": {"lattice_angstrom": [[9.567, 5.524, 0.0], [-9.567, 5.524, 0.0], [0.0, 0.0, 47.889]], "sites_fractional": [["Ga", 0.9928, 0.4939, 0.5865], ["Ga", 0.1653, 0.8313, 0.5856], ["Ga", 0.0082, 0.9978, 0.5882], ["Ga", 0.165, 0.3303, 0.5864], ["Ga", 0.3276, 0.6615, 0.5858], ["Ga", 0.3339, 0.1702, 0.586], ["Ga", 0.499, 0.5019, 0.5846], ["Ga", 0.6651, 0.8287, 0.5878], ["Ga", 0.4977, 0.9988, 0.5797], ["Ga", 0.6651, 0.3356, 0.5887], ["Ga", 0.84, 0.6658, 0.5876], ["Ga", 0.8328, 0.1632, 0.5845], ["N", 0.1615, 0.661, 0.5727], ["N", 0.3333, 0.003, 0.5721], ["N", 0.1668, 0.1668, 0.5725], ["N", 0.3312, 0.4977, 0.572], ["N", 0.4968, 0.8302, 0.5729], ["N", 0.5023, 0.3355, 0.5726], ["N", 0.6705, 0.6661, 0.5733], ["N", 0.8351, 0.9953, 0.5745], ["N", 0.6652, 0.1676, 0.5726], ["N", 0.8296, 0.4944, 0.5725], ["N", 0.0018, 0.8341, 0.5718], ["N", 0.9986, 0.3296, 0.5722], ["Ga", 0.1652, 0.6655, 0.5321], ["Ga", 0.3316, 0.0006, 0.5311], ["Ga", 0.1661, 0.1666, 0.5321], ["Ga", 0.3326, 0.499, 0.5316], ["Ga", 0.4997, 0.8313, 0.5314], ["Ga", 0.5011, 0.3338, 0.5321], ["Ga", 0.6683, 0.6666, 0.5324], ["Ga", 0.8344, 0.9987, 0.5328], ["Ga", 0.6678, 0.1692, 0.5313], ["Ga", 0.8328, 0.4995, 0.5322], ["Ga", 0.9996, 0.8335, 0.5319], ["Ga", 0.0007, 0.3337, 0.5318], ["N", 0.0, 0.5, 0.5183], ["N", 0.1667, 0.8333, 0.5183], ["N", 0.0, 0.0, 0.5183], ["N", 0.1667, 0.3333, 0.5183], ["N", 0.3333, 0.6667, 0.5183], ["N", 0.3333, 0.1667, 0.5183], ["N", 0.5, 0.5, 0.5183], ["N", 0.6667, 0.8333, 0.5183], ["N", 0.5, 0.0, 0.5183], ["N", 0.6667, 0.3333, 0.5183], ["N", 0.8333, 0.6667, 0.5183], ["N", 0.8333, 0.1667, 0.5183], ["Ga", 0.0, 0.5, 0.4774], ["Ga", 0.1667, 0.8333, 0.4774], ["Ga", 0.0, 0.0, 0.4774], ["Ga", 0.1667, 0.3333, 0.4774], ["Ga", 0.3333, 0.6667, 0.4774], ["Ga", 0.3333, 0.1667, 0.4774], ["Ga", 0.5, 0.5, 0.4774], ["Ga", 0.6667, 0.8333, 0.4774], ["Ga", 0.5, 0.0, 0.4774], ["Ga", 0.6667, 0.3333, 0.4774], ["Ga", 0.8333, 0.6667, 0.4774], ["Ga", 0.8333, 0.1667, 0.4774], ["N", 0.1667, 0.6667, 0.464], ["N", 0.3333, 1.0, 0.464], ["N", 0.1667, 0.1667, 0.464], ["N", 0.3333, 0.5, 0.464], ["N", 0.5, 0.8333, 0.464], ["N", 0.5, 0.3333, 0.464], ["N", 0.6667, 0.6667, 0.464], ["N", 0.8333, 1.0, 0.464], ["N", 0.6667, 0.1667, 0.464], ["N", 0.8333, 0.5, 0.464], ["N", 0.0, 0.8333, 0.464], ["N", 1.0, 0.3333, 0.464], ["Ga", 0.1667, 0.6667, 0.4232], ["Ga", 0.3333, 1.0, 0.4232], ["Ga", 0.1667, 0.1667, 0.4232], ["Ga", 0.3333, 0.5, 0.4232], ["Ga", 0.5, 0.8333, 0.4232], ["Ga", 0.5, 0.3333, 0.4232], ["Ga", 0.6667, 0.6667, 0.4232], ["Ga", 0.8333, 1.0, 0.4232], ["Ga", 0.6667, 0.1667, 0.4232], ["Ga", 0.8333, 0.5, 0.4232], ["Ga", 0.0, 0.8333, 0.4232], ["Ga", 1.0, 0.3333, 0.4232], ["N", 0.0, 0.5, 0.4098], ["N", 0.1667, 0.8333, 0.4098], ["N", 0.0, 0.0, 0.4098], ["N", 0.1667, 0.3333, 0.4098], ["N", 0.3333, 0.6667, 0.4098], ["N", 0.3333, 0.1667, 0.4098], ["N", 0.5, 0.5, 0.4098], ["N", 0.6667, 0.8333, 0.4098], ["N", 0.5, 0.0, 0.4098], ["N", 0.6667, 0.3333, 0.4098], ["N", 0.8333, 0.6667, 0.4098], ["N", 0.8333, 0.1667, 0.4098], ["Ga", 0.0, 0.5, 0.369], ["Ga", 0.1667, 0.8333, 0.369], ["Ga", 0.0, 0.0, 0.369], ["Ga", 0.1667, 0.3333, 0.369], ["Ga", 0.3333, 0.6667, 0.369], ["Ga", 0.3333, 0.1667, 0.369], ["Ga", 0.5, 0.5, 0.369], ["Ga", 0.6667, 0.8333, 0.369], ["Ga", 0.5, 0.0, 0.369], ["Ga", 0.6667, 0.3333, 0.369], ["Ga", 0.8333, 0.6667, 0.369], ["Ga", 0.8333, 0.1667, 0.369], ["N", 0.1667, 0.6667, 0.3556], ["N", 0.3333, 1.0, 0.3556], ["N", 0.1667, 0.1667, 0.3556], ["N", 0.3333, 0.5, 0.3556], ["N", 0.5, 0.8333, 0.3556], ["N", 0.5, 0.3333, 0.3556], ["N", 0.6667, 0.6667, 0.3556], ["N", 0.8333, 1.0, 0.3556], ["N", 0.6667, 0.1667, 0.3556], ["N", 0.8333, 0.5, 0.3556], ["N", 0.0, 0.8333, 0.3556], ["N", 1.0, 0.3333, 0.3556], ["H", 0.3333, 1.0, 0.3343], ["H", 0.1667, 0.1667, 0.3343], ["H", 0.3333, 0.5, 0.3343], ["H", 0.5, 0.8333, 0.3343], ["H", 0.6667, 0.6667, 0.3343], ["H", 0.6667, 0.1667, 0.3343], ["H", 0.8333, 0.5, 0.3343], ["H", 0.0, 0.8333, 0.3343], ["H", 1.0, 0.3333, 0.3343], ["Ga", 0.9967, 0.4978, 0.9985], ["Ga", 0.1661, 0.8364, 0.001], ["Ga", 0.001, 0.0025, 0.0019], ["Ga", 0.1691, 0.335, 1.0], ["Ga", 0.3354, 0.669, 0.0066], ["Ga", 0.3334, 0.171, 0.9996], ["Ga", 0.5043, 0.5021, 0.9997], ["Ga", 0.6699, 0.836, 0.9991], ["Ga", 0.4977, 0.9991, 0.999], ["Ga", 0.6676, 0.336, 0.9985], ["Ga", 0.8338, 0.6674, 0.9999], ["Ga", 0.8305, 0.164, 0.9979], ["N", 0.1654, 0.6661, 0.0128], ["N", 0.3335, 0.0029, 0.0128], ["N", 0.169, 0.1711, 0.0144], ["N", 0.3376, 0.5026, 0.0137], ["N", 0.502, 0.8352, 0.014], ["N", 0.5017, 0.335, 0.0131], ["N", 0.6679, 0.669, 0.0129], ["N", 0.834, 0.003, 0.0135], ["N", 0.6654, 0.1672, 0.0123], ["N", 0.834, 0.5009, 0.0135], ["N", 0.9987, 0.8332, 0.0142], ["N", 0.9997, 0.3323, 0.0118], ["Ga", 0.1644, 0.6661, 0.0546], ["Ga", 0.334, 0.0012, 0.0538], ["Ga", 0.1674, 0.1673, 0.0544], ["Ga", 0.3342, 0.4987, 0.0549], ["Ga", 0.5023, 0.8355, 0.0548], ["Ga", 0.5007, 0.3332, 0.0538], ["Ga", 0.6672, 0.6673, 0.0538], ["Ga", 0.8335, 0.0011, 0.054], ["Ga", 0.6669, 0.1674, 0.0533], ["Ga", 0.8329, 0.4999, 0.0538], ["Ga", 0.999, 0.8329, 0.0545], ["Ga", 0.9993, 0.3325, 0.0533], ["N", 0.0, 0.5, 0.0676], ["N", 0.1667, 0.8333, 0.0676], ["N", 0.0, 0.0, 0.0676], ["N", 0.1667, 0.3333, 0.0676], ["N", 0.3333, 0.6667, 0.0676], ["N", 0.3333, 0.1667, 0.0676], ["N", 0.5, 0.5, 0.0676], ["N", 0.6667, 0.8333, 0.0676], ["N", 0.5, 0.0, 0.0676], ["N", 0.6667, 0.3333, 0.0676], ["N", 0.8333, 0.6667, 0.0676], ["N", 0.8333, 0.1667, 0.0676], ["Ga", 0.0, 0.5, 0.1085], ["Ga", 0.1667, 0.8333, 0.1085], ["Ga", 0.0, 0.0, 0.1085], ["Ga", 0.1667, 0.3333, 0.1085], ["Ga", 0.3333, 0.6667, 0.1085], ["Ga", 0.3333, 0.1667, 0.1085], ["Ga", 0.5, 0.5, 0.1085], ["Ga", 0.6667, 0.8333, 0.1085], ["Ga", 0.5, 0.0, 0.1085], ["Ga", 0.6667, 0.3333, 0.1085], ["Ga", 0.8333, 0.6667, 0.1085], ["Ga", 0.8333, 0.1667, 0.1085], ["N", 0.1667, 0.6667, 0.1218], ["N", 0.3333, 1.0, 0.1218], ["N", 0.1667, 0.1667, 0.1218], ["N", 0.3333, 0.5, 0.1218], ["N", 0.5, 0.8333, 0.1218], ["N", 0.5, 0.3333, 0.1218], ["N", 0.6667, 0.6667, 0.1218], ["N", 0.8333, 1.0, 0.1218], ["N", 0.6667, 0.1667, 0.1218], ["N", 0.8333, 0.5, 0.1218], ["N", 0.0, 0.8333, 0.1218], ["N", 1.0, 0.3333, 0.1218], ["Ga", 0.1667, 0.6667, 0.1627], ["Ga", 0.3333, 1.0, 0.1627], ["Ga", 0.1667, 0.1667, 0.1627], ["Ga", 0.3333, 0.5, 0.1627], ["Ga", 0.5, 0.8333, 0.1627], ["Ga", 0.5, 0.3333, 0.1627], ["Ga", 0.6667, 0.6667, 0.1627], ["Ga", 0.8333, 1.0, 0.1627], ["Ga", 0.6667, 0.1667, 0.1627], ["Ga", 0.8333, 0.5, 0.1627], ["Ga", 0.0, 0.8333, 0.1627], ["Ga", 1.0, 0.3333, 0.1627], ["N", 0.0, 0.5, 0.1761], ["N", 0.1667, 0.8333, 0.1761], ["N", 0.0, 0.0, 0.1761], ["N", 0.1667, 0.3333, 0.1761], ["N", 0.3333, 0.6667, 0.1761], ["N", 0.3333, 0.1667, 0.1761], ["N", 0.5, 0.5, 0.1761], ["N", 0.6667, 0.8333, 0.1761], ["N", 0.5, 0.0, 0.1761], ["N", 0.6667, 0.3333, 0.1761], ["N", 0.8333, 0.6667, 0.1761], ["N", 0.8333, 0.1667, 0.1761], ["Ga", 0.0, 0.5, 0.2169], ["Ga", 0.1667, 0.8333, 0.2169], ["Ga", 0.0, 0.0, 0.2169], ["Ga", 0.1667, 0.3333, 0.2169], ["Ga", 0.3333, 0.6667, 0.2169], ["Ga", 0.3333, 0.1667, 0.2169], ["Ga", 0.5, 0.5, 0.2169], ["Ga", 0.6667, 0.8333, 0.2169], ["Ga", 0.5, 0.0, 0.2169], ["Ga", 0.6667, 0.3333, 0.2169], ["Ga", 0.8333, 0.6667, 0.2169], ["Ga", 0.8333, 0.1667, 0.2169], ["N", 0.1667, 0.6667, 0.2303], ["N", 0.3333, 1.0, 0.2303], ["N", 0.1667, 0.1667, 0.2303], ["N", 0.3333, 0.5, 0.2303], ["N", 0.5, 0.8333, 0.2303], ["N", 0.5, 0.3333, 0.2303], ["N", 0.6667, 0.6667, 0.2303], ["N", 0.8333, 1.0, 0.2303], ["N", 0.6667, 0.1667, 0.2303], ["N", 0.8333, 0.5, 0.2303], ["N", 0.0, 0.8333, 0.2303], ["N", 1.0, 0.3333, 0.2303], ["H", 0.3333, 1.0, 0.2516], ["H", 0.1667, 0.1667, 0.2516], ["H", 0.3333, 0.5, 0.2516], ["H", 0.5, 0.8333, 0.2516], ["H", 0.6667, 0.6667, 0.2516], ["H", 0.6667, 0.1667, 0.2516], ["H", 0.8333, 0.5, 0.2516], ["H", 0.0, 0.8333, 0.2516], ["H", 1.0, 0.3333, 0.2516], ["N", 0.1203, 0.6409, 0.6644], ["O", 0.4001, 0.8547, 0.7668], ["Nb", 0.9772, 0.225, 0.7064], ["O", 0.9687, 0.1539, 0.7796], ["Nb", 0.3285, 0.3488, 0.9361], ["O", 0.3039, 0.6221, 0.6236], ["N", 0.4469, 0.8979, 0.8268], ["Hf", 0.0132, 0.5526, 0.8031], ["O", 0.8621, 0.4315, 0.7729], ["O", 0.2333, 0.6203, 0.8012], ["Nb", 0.5021, 0.6576, 0.8884], ["O", 0.6781, 0.0971, 0.7823], ["O", 0.8553, 0.8247, 0.8459], ["O", 0.9715, 0.4405, 0.6243], ["Nb", 0.3621, 0.013, 0.8301], ["O", 0.928, 0.0588, 0.7312], ["O", 0.1535, 0.3319, 0.6252], ["N", 0.5903, 0.5372, 0.673], ["O", 0.1768, 0.8072, 0.8196], ["Hf", 0.9446, 0.4893, 0.7348], ["Nb", 0.7978, 0.285, 0.6458], ["N", 0.5051, 0.3434, 0.9151], ["N", 0.4677, 0.1374, 0.8619], ["N", 0.685, 0.6433, 0.9032], ["Nb", 0.51, 0.375, 0.6468], ["O", 0.6596, 0.1527, 0.6711], ["Nb", 0.957, 0.5227, 0.8788], ["O", 0.028, 0.0147, 0.9646], ["O", 0.0253, 0.9405, 0.7923], ["Nb", 0.0456, 0.7669, 0.6474], ["O", 0.1838, 0.1913, 0.9181], ["O", 0.682, 0.3545, 0.9601], ["O", 0.2866, 0.5062, 0.7604], ["N", 0.2945, 0.5332, 0.6762], ["Nb", 0.8624, 0.2429, 0.7782], ["O", 0.9829, 0.4945, 0.9603], ["Nb", 0.4567, 0.3057, 0.765], ["O", 0.7752, 0.4797, 0.8648], ["O", 0.4844, 0.5012, 0.6238], ["Nb", 0.7585, 0.6467, 0.8657], ["N", 0.6626, 0.3384, 0.6301], ["O", 0.8183, 0.0566, 0.6878], ["N", 0.1668, 0.9823, 0.8513], ["Nb", 0.0613, 0.0648, 0.7614], ["O", 0.2738, 0.8119, 0.8704], ["Hf", 0.6301, 0.9743, 0.9383], ["O", 0.5184, 0.4135, 0.7932], ["O", 0.5782, 0.0015, 0.7232], ["Nb", 0.6168, 0.9771, 0.6887], ["O", 0.9421, 0.8021, 0.6766], ["Nb", 0.1544, 0.0249, 0.9376], ["O", 0.1618, 0.2953, 0.7169], ["Nb", 0.4843, 0.1621, 0.8997], ["O", 0.3721, 0.0744, 0.7356], ["O", 0.1407, 0.542, 0.7202], ["O", 0.3646, 0.2735, 0.6724], ["Nb", 0.6649, 0.5501, 0.7105], ["O", 0.6734, 0.859, 0.962], ["O", 0.9467, 0.3469, 0.8103], ["Hf", 0.8281, 0.3318, 0.9366], ["O", 0.3991, 0.6903, 0.7235], ["O", 0.5139, 0.493, 0.9609], ["Nb", 0.5031, 0.0593, 0.7655], ["O", 0.8279, 0.5134, 0.9194], ["O", 0.5886, 0.6287, 0.8545], ["O", 0.6565, 0.8138, 0.6832], ["N", 0.4956, 0.4421, 0.7318], ["O", 0.1459, 0.8308, 0.9628], ["Nb", 0.2737, 0.6689, 0.7564], ["O", 0.3676, 0.6374, 0.8624], ["Nb", 0.1568, 0.4812, 0.6458], ["O", 0.4862, 0.9656, 0.9617], ["O", 0.7947, 0.155, 0.6224], ["O", 0.2188, 0.3702, 0.9629], ["O", 0.0664, 0.5507, 0.8479], ["O", 0.6225, 0.7975, 0.6243], ["O", 0.2443, 0.2028, 0.7646], ["O", 0.3218, 0.1828, 0.9613], ["Nb", 0.2202, 0.9597, 0.7138], ["O", 0.9275, 0.3652, 0.8994], ["Hf", 0.3323, 0.4791, 0.7214], ["O", 0.7966, 0.4888, 0.7111], ["Hf", 0.5177, 0.6781, 0.6549], ["N", 0.4084, 0.1015, 0.7942], ["O", 0.0637, 0.0023, 0.625], ["Nb", 0.166, 0.8823, 0.8833], ["N", 0.0592, 0.9388, 0.7309], ["O", 0.7574, 0.7294, 0.7239], ["O", 0.2026, 0.8491, 0.6223], ["O", 0.0868, 0.6506, 0.9092], ["Hf", 0.8769, 0.9034, 0.7], ["Nb", 0.3017, 0.7246, 0.8356], ["O", 0.5959, 0.2581, 0.7554], ["O", 0.6463, 0.1548, 0.9158], ["Nb", 0.1928, 0.1077, 0.6551], ["Nb", 0.6524, 0.5034, 0.9326], ["O", 0.3789, 0.5071, 0.9124], ["O", 0.5583, 0.8283, 0.9058], ["N", 0.9032, 0.6721, 0.6237], ["N", 0.2264, 0.9775, 0.673], ["O", 0.8316, 0.6567, 0.9612], ["O", 0.086, 0.6416, 0.7633], ["N", 0.0229, 0.8553, 0.918], ["O", 0.442, 0.8254, 0.6705], ["N", 0.3035, 0.0171, 0.9126], ["Nb", 0.2644, 0.6933, 0.6903], ["Nb", 0.0117, 0.8418, 0.8253], ["O", 0.2315, 0.7971, 0.7201], ["O", 0.9771, 0.7203, 0.8707], ["O", 0.9648, 0.3331, 0.673], ["O", 0.3522, 0.2075, 0.6235], ["O", 0.8065, 0.1615, 0.9589], ["Nb", 0.0004, 0.6965, 0.9384], ["O", 0.9087, 0.649, 0.8152], ["O", 0.0581, 0.1052, 0.6792], ["N", 0.9066, 0.2888, 0.7362]]}, "definitions": "The barrier for holes is the channel's valence edge less the insulator's, and that for electrons is the insulator's conduction edge less the channel's. By our own rule, the glass's valence edge passes over one filled level for every 20 anions, which in oxides usually puts it 0.2 to 0.7 eV under the highest, and with nitrogen can put it further. Its conduction edge passes over up to as many empty levels that are spread over fewer than ten atoms.", "run_times": ["r²SCAN and HSE06 on the channel's crystal (4 atoms): 11 s on 16 vCPUs (Intel Xeon).", "melt, quench and vibrations of the glass with PET-MAD, 6 runs (99 atoms): 1,753 to 5,155 s each on 4 vCPUs (AMD EPYC).", "r²SCAN relaxation of the glass in the DFT code, 6 runs (99 atoms): 224 to 761 s each on 16 vCPUs (AMD EPYC).", "levels of the glass in the DFT code, once with HSE06 and twice with dielectric-dependent PBE0, 6 runs (99 atoms): 267 to 643 s each on 16 vCPUs (AMD EPYC, Intel Xeon).", "melt and quench of the insulator on the channel with PET-MAD, 10 runs (284 atoms): 908 to 1,603 s each on 16 vCPUs (AMD EPYC).", "r²SCAN relaxation of the stack in the DFT code, 10 runs (374 atoms): 528 to 2,348 s each on 16 vCPUs (Intel Xeon)."]}